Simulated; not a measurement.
{"formula": "Sc4MoAl3", "space_group": "I4/mmm", "property": "orbital make-up of the electronic states", "method": {"name": "r²SCAN, with Löwdin's projections of the states", "program": "our DFT code", "known_error": "In our tests on 61 crystals, our DFT code and VASP agreed within 0.05 eV on a centre and 1 point on a share nine times in ten, but another choice of orbitals often changes a share by 10 to 60% of itself, and typically moves a centre by 0.1 eV, or by 0.3 for an early metal's d and 0.7 for a metal's p."}, "notes": ["Our DFT code projects the states on free atoms' orbitals, made orthogonal by Löwdin's method, and our own script averages over energy, so counts and shares are approximate.", "A shell's centre is the mean energy of the middle 80% of its filled states, over all its element's atoms, and its marks are the means around their 10% and 90% points. Its count includes its share of the bonds, so a formally empty shell has one too.", "Energies are from the Fermi level, and states are counted down to −17 eV. A shell may have gaps between its marks, so its centre is a mean and needn't be a level. Weight in a distant band can pull a mark far out, and the centre too.", "Densities of states are of both spins, and are converged to about 5%, except beside narrow peaks and in dips. Those at the Fermi level are averaged over about 0.1 eV, so beside a steep edge they take in its tail.", "The rest of the states lies in shells that aren't named, such as most elements' outer s, or in no orbital, as between the atoms. Most metals' empty p shells aren't projected on, so their neighbours' counts and shares take in part of that weight.", "The d shell of Sc is wide enough to take in part of the neighbours' states, so its weight in the filled states and at the Fermi level can be too high."], "values": {"filled_shells": {"Sc 3d": {"electrons_per_atom": 1.9, "centre_eV": -1.36, "lower_mark_eV": -3.9, "upper_mark_eV": -0.3}, "Mo 4d": {"electrons_per_atom": 5.6, "centre_eV": -0.96, "lower_mark_eV": -2.5, "upper_mark_eV": -0.4}, "Al 3p": {"electrons_per_atom": 2.5, "centre_eV": -2.02, "lower_mark_eV": -4.7, "upper_mark_eV": -0.5}}, "states_at_the_fermi_level_per_eV_per_atom": 0.39, "mean_states_per_eV_per_atom_in_ranges_from_the_fermi_level": {"−1.5 to 0 eV": 1.01, "−0.3 to 0 eV": 0.66, "0 to 0.3 eV": 0.29, "0 to 1.5 eV": 0.47}, "shares_at_the_fermi_level_percent": {"Sc 3d": 55, "Al 3p": 19, "Mo 4d": 15, "the rest": 10}, "states_at_the_fermi_level_per_eV_per_atom_of_its_element": {"Sc 3d": 0.43, "Mo 4d": 0.47, "Al 3p": 0.2}}, "structure": {"cell": {"a": 4.766, "c": 13.441}, "sites": [["Sc", "8g", 0, 0.5, 0.1202], ["Mo", "2a", 0, 0, 0], ["Al", "2b", 0, 0, 0.5], ["Al", "4e", 0, 0, 0.2438]], "relaxed_in": "r²SCAN", "starting_structure": "a calculated one from the Alexandria database"}, "ground_state": {"method": "r²SCAN", "program": "our DFT code", "energy_above_hull_meV_per_atom": 20, "magnetic_order": "none"}, "notes_on_the_results": {"notes": ["Within 1.5 eV of the Fermi level the density of states, per eV and atom and averaged over about 0.1 eV, is highest (1.88) at −0.55 eV. It stays above half of that from −0.93 to −0.28 eV. Within 1.5 eV of the Fermi level it is lowest (0.22) at +1.05 eV."]}, "run_times": {"this_property": ["Our DFT code, r²SCAN single point with density of states (8 atoms, 8×8×8 k-mesh, 15×15×15 k-mesh for the density of states): 14 s on 16 vCPUs (AMD EPYC)."]}}